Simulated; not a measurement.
{"material": "amorphous Hf₄₇Si₃₉Al₁₄ oxide", "family": "amorphous high-κ oxides", "design": {"base": "Hf", "second": "Al", "second_percent": 14, "third": "Si", "third_percent": 39, "fourth": null, "fourth_percent": 0, "nitrogen": 0}, "nominal_atomic_percent": {"Al": 4.78, "Hf": 16.04, "O": 65.87, "Si": 13.31}, "method": "One cell of this glass, which learned potentials quenched from the melt and DFT then relaxed. One cell's values scatter about the glass's. Springs kept the hot anions from pairing. So fast a quench leaves more disorder than a real glass has, and the composition may really crystallise or unmix. VASP then calculated the cells in r²SCAN+rVV10 at one k-point, without spin. A cell counts as relaxed if no force is over 0.15 eV/Å. A learned potential proposes how the ions follow a strain or a field, and directions in which it slides are pinned. That can leave one cell's modulus a fifth too high. The moduli are Voigt's averages, an upper bound. Neighbours are counted within 1.32 times the cation's usual distance to its three nearest anions, and their means are over the cations. The mean bond length averages each kind of bond's median. The formation energy is from the elements' crystals and molecules, whose runs had their own cutoff and k-meshes, with no correction. The electrons' responses are plain r²SCAN's. The spectrum is of independent electrons on a finer mesh, with the empty bands raised by HSE06's shift. Tauc's line is fitted where α is 30,000 to 200,000 per cm, and no gap is given where it ends well below the cells' lowest transitions. The index is at 633 nm, from ε∞ in a finite field, with that spectrum's dispersion.", "check_against_measurements": {"summary": "Against measurements on dense films and bulk glasses of oxides and oxynitrides, this method's mean error, and its root-mean-square error in a change, were: density 1% low and 5% (45 cases); Young's modulus 18% low and 21% (29 cases); index 1% high and 3% (34 cases); dielectric constant κ 3% low and 37% (76 cases); Tauc gap 13% low and 23% (31 cases, and 1 with no value). Over amorphous materials of all sorts, they were 1% high and 2% for 50 bond lengths, and 1% high and 13% for 53 coordination numbers. No formation energy or thermal conductivity was compared.", "properties": {"density": {"bar": "met", "least_change_taken_as_resolved": "12%"}, "Young's modulus": {"bar": "missed, with an error in a change of 21% (23% among films), against a bar of 11% and 64% for predicting no change", "least_change_taken_as_resolved": "26%"}, "refractive index": {"bar": "missed, with an error in a change of 4.1% among films, against a bar of 3.5% and 19% for predicting no change", "least_change_taken_as_resolved": "7%"}, "dielectric constant κ": {"bar": "missed, with an error in a change of 37% (45% among films), against a bar of 15% and 90% for predicting no change", "least_change_taken_as_resolved": "57%"}, "Tauc gap": {"bar": "missed, with an error in a change of 23%, against a bar of 9% and 39% for predicting no change", "least_change_taken_as_resolved": "26%"}, "mean bond length": {"bar": "missed, with an error in a change of 2.7% among films, against a bar of 2% and 22% for predicting no change", "least_change_taken_as_resolved": "4%"}, "mean coordination number": {"bar": "missed, with an error in a change of 13% (15% among films), against a bar of 10% and 69% for predicting no change", "least_change_taken_as_resolved": "17%"}}}, "atoms_in_the_cell": {"Al": 6, "Hf": 16, "O": 67, "Si": 13}, "density_g_per_cm3": 5.895, "youngs_modulus_gpa": 122.803, "mean_coordination": 5.171, "mean_bond_length_angstrom": 1.92, "formation_energy_ev_per_atom": -3.33, "static_dielectric_constant": 12.71, "refractive_index": 1.821, "tauc_gap_ev": 5.92, "bulk_modulus_gpa": 93.548, "shear_modulus_gpa": 47.924, "electronic_dielectric_constant": 3.245, "hse06_gap_between_levels_at_gamma_ev": 5.891, "failures": [], "structure_from_the_learned_potential": {"cubic_cell_side_angstrom": 10.818, "positions_angstrom": {"Al": [[8.257, 4.018, 3.512], [3.522, 1.425, 9.88], [0.659, 10.193, 4.228], [3.141, 4.048, 2.482], [10.113, 9.614, 1.573], [7.152, 0.806, 2.697]], "Hf": [[3.394, 5.703, 7.635], [6.89, 9.541, 5.886], [9.628, 1.656, 5.754], [4.746, 9.034, 9.208], [10.314, 9.467, 6.886], [1.2, 8.157, 9.605], [6.105, 6.086, 4.948], [4.401, 10.761, 4.245], [7.759, 4.844, 9.807], [2.99, 8.771, 6.283], [9.606, 6.164, 1.497], [0.478, 4.162, 3.767], [1.81, 2.094, 6.613], [2.416, 9.337, 1.568], [9.619, 6.9, 4.65], [6.503, 1.518, 10.232]], "O": [[0.757, 10.003, 2.509], [8.08, 5.678, 5.85], [8.026, 2.887, 0.046], [0.431, 9.325, 0.24], [1.303, 8.805, 7.666], [4.71, 8.991, 5.147], [8.304, 5.829, 3.318], [5.428, 3.043, 6.059], [8.005, 0.525, 9.41], [0.079, 5.375, 5.605], [3.811, 7.668, 7.925], [3.544, 1.243, 5.774], [1.405, 2.797, 4.84], [0.451, 0.543, 6.724], [2.334, 10.067, 4.832], [10.768, 8.716, 4.982], [6.733, 10.159, 3.755], [10.462, 5.204, 8.289], [2.102, 1.52, 0.054], [6.128, 4.744, 0.068], [7.934, 9.03, 10.657], [4.182, 4.871, 9.148], [9.563, 9.295, 8.729], [9.625, 4.1, 2.084], [8.641, 10.473, 6.275], [7.742, 6.378, 8.556], [10.817, 6.128, 3.171], [9.336, 8.127, 2.254], [4.865, 5.528, 6.285], [9.546, 3.378, 4.533], [9.659, 4.891, 10.546], [8.162, 2.31, 2.567], [6.717, 8.293, 2.016], [1.542, 3.271, 2.057], [3.973, 10.133, 7.569], [3.683, 4.653, 0.993], [1.138, 3.928, 10.316], [10.672, 2.977, 7.012], [3.717, 10.503, 2.402], [6.447, 0.765, 1.129], [4.063, 3.29, 3.694], [2.919, 8.791, 10.4], [2.602, 7.772, 2.696], [6.618, 7.559, 6.444], [0.276, 6.694, 0.048], [8.612, 10.383, 2.283], [5.693, 0.284, 6.046], [4.675, 6.468, 3.657], [9.301, 7.624, 6.711], [4.67, 2.659, 10.42], [7.055, 3.599, 8.379], [1.708, 6.229, 9.046], [7.878, 6.517, 0.47], [6.746, 9.374, 8.27], [2.663, 7.02, 5.376], [7.812, 2.178, 6.291], [2.351, 5.249, 3.503], [6.552, 4.139, 4.068], [5.842, 1.564, 3.761], [1.95, 4.251, 7.131], [5.618, 7.803, 10.478], [10.297, 0.639, 4.256], [5.706, 1.554, 8.057], [10.441, 2.002, 0.799], [8.005, 8.271, 4.415], [3.21, 1.639, 8.137], [4.698, 0.095, 10.0]], "Si": [[7.95, 6.776, 7.052], [0.375, 5.32, 9.807], [4.631, 4.304, 10.588], [9.081, 2.752, 1.257], [4.475, 0.833, 7.131], [3.076, 6.683, 3.814], [6.586, 2.658, 7.162], [7.835, 9.018, 2.944], [5.432, 2.984, 4.417], [0.311, 4.547, 6.986], [8.075, 9.759, 9.206], [1.116, 2.684, 0.559], [6.979, 7.873, 0.481]]}}, "structure_relaxed_by_dft": {"cubic_cell_side_angstrom": 10.786, "positions_angstrom": {"Al": [[8.227, 3.999, 3.528], [3.509, 1.406, 9.861], [0.675, 10.175, 4.219], [3.12, 4.057, 2.431], [10.084, 9.593, 1.59], [7.119, 0.806, 2.702]], "Hf": [[3.429, 5.681, 7.521], [6.87, 9.507, 5.907], [9.594, 1.65, 5.743], [4.722, 8.995, 9.179], [10.294, 9.446, 6.866], [1.178, 8.129, 9.568], [6.166, 6.131, 4.854], [4.39, 10.725, 4.231], [7.74, 4.835, 9.8], [2.991, 8.741, 6.275], [9.594, 6.146, 1.496], [0.478, 4.137, 3.75], [1.814, 2.098, 6.605], [2.408, 9.32, 1.546], [9.602, 6.885, 4.647], [6.474, 1.518, 10.206]], "O": [[0.769, 10.001, 2.5], [8.077, 5.645, 5.863], [7.975, 2.891, 0.056], [0.409, 9.273, 0.251], [1.313, 8.781, 7.629], [4.723, 8.952, 5.149], [8.259, 5.813, 3.346], [5.367, 3.033, 6.049], [7.991, 0.515, 9.417], [0.083, 5.361, 5.583], [3.823, 7.631, 7.89], [3.529, 1.249, 5.747], [1.407, 2.775, 4.819], [0.453, 0.544, 6.699], [2.346, 10.034, 4.821], [10.74, 8.698, 4.958], [6.723, 10.137, 3.763], [10.415, 5.204, 8.266], [2.08, 1.464, 0.058], [6.089, 4.742, 0.063], [7.91, 8.969, 10.638], [4.185, 4.826, 9.049], [9.557, 9.253, 8.716], [9.575, 4.094, 2.086], [8.62, 10.462, 6.267], [7.738, 6.391, 8.576], [10.784, 6.102, 3.164], [9.307, 8.105, 2.293], [4.907, 5.53, 6.197], [9.527, 3.367, 4.529], [9.65, 4.86, 10.532], [8.128, 2.304, 2.578], [6.678, 8.259, 2.029], [1.529, 3.255, 2.031], [3.953, 10.109, 7.549], [3.614, 4.682, 0.931], [1.136, 3.873, 10.249], [10.634, 2.967, 7.003], [3.72, 10.473, 2.378], [6.419, 0.763, 1.134], [4.047, 3.294, 3.634], [2.905, 8.773, 10.349], [2.582, 7.772, 2.709], [6.608, 7.527, 6.448], [0.301, 6.656, 0.063], [8.575, 10.356, 2.268], [5.681, 0.289, 6.034], [4.672, 6.452, 3.607], [9.281, 7.611, 6.697], [4.636, 2.653, 10.401], [7.038, 3.623, 8.348], [1.706, 6.21, 9.004], [7.847, 6.472, 0.508], [6.739, 9.346, 8.249], [2.67, 6.973, 5.376], [7.771, 2.211, 6.241], [2.34, 5.235, 3.479], [6.53, 4.133, 4.071], [5.814, 1.562, 3.766], [1.948, 4.244, 7.096], [5.583, 7.751, 10.448], [10.259, 0.632, 4.241], [5.699, 1.564, 8.042], [10.389, 1.982, 0.795], [7.934, 8.211, 4.419], [3.2, 1.638, 8.121], [4.697, 0.09, 9.964]], "Si": [[7.938, 6.749, 7.059], [0.394, 5.294, 9.775], [4.593, 4.305, 10.519], [9.037, 2.743, 1.259], [4.467, 0.844, 7.106], [3.075, 6.661, 3.798], [6.554, 2.68, 7.134], [7.804, 8.992, 2.948], [5.393, 2.992, 4.403], [0.304, 4.538, 6.968], [8.065, 9.716, 9.197], [1.1, 2.646, 0.545], [6.937, 7.825, 0.496]]}}, "run_times": ["melt and quench on the learned potential PET-MAD-S 1.6 (with VASP's single points, to correct its pressure), 6 runs (97 to 102 atoms): 2,970 to 7,198 s each on 4 vCPUs (AMD EPYC, Intel Xeon).", "r²SCAN+rVV10 relaxation in VASP, 6 runs (97 to 102 atoms): 327 to 939 s each on 16 vCPUs (AMD EPYC).", "r²SCAN response to a field in VASP, 4 runs (97 to 102 atoms): 1,020 to 2,677 s each on 16 vCPUs (AMD EPYC, Intel Xeon).", "r²SCAN+rVV10 force constants in VASP, 4 runs (97 to 102 atoms): 497 to 695 s each on 16 vCPUs (AMD EPYC, Intel Xeon).", "r²SCAN+rVV10 elastic constants in VASP, 6 runs (97 to 102 atoms): 827 to 1,620 s each on 16 vCPUs (AMD EPYC).", "HSE06 levels in VASP, 4 runs (97 to 102 atoms): 124 to 188 s each on 16 vCPUs (AMD EPYC, Intel Xeon).", "r²SCAN optical spectrum in VASP, 4 runs (97 to 102 atoms): 538 to 654 s each on 16 vCPUs (AMD EPYC, Intel Xeon).", "r²SCAN response to a field in VASP (again, by damped steps, as the Born charges had missed their sum rule) (100 atoms): 1,127 s on 16 vCPUs (Intel Xeon)."]}